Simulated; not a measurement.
{"formula": "NiPt2Te6", "space_group": "C2/m", "property": "Bader charges", "method": {"name": "r²SCAN+rVV10, with Bader's analysis of the density", "program": "our DFT code", "known_error": "In our tests on over 100 crystals, our DFT code's and VASP's mean charges of an element differed by 0.01 e in the median, and by about 0.3 e at most, in perchlorates, where our DFT code's match a calculation with all the electrons."}, "notes": ["Sites are numbered by element in the order of the structure's list, and are given only where an element's atoms differ by 0.05 e or more.", "A Bader charge is not an oxidation state: in a salt it's usually smaller, and in an alloy it also counts how the atoms share the space.", "Our own script averages the atoms' charges, and gives any maximum of the density on a bond between two like atoms of a non-metal or metalloid to those atoms.", "Electrons between the atoms, as in an electride, count as an atom's unless the density has a maximum there.", "The values leave out spin–orbit coupling."], "values": {"mean_charges_e": {"Ni": 0.1, "Pt": -0.43, "Te": 0.13}, "charges_of_unlike_sites_e": {"Te1": 0.12, "Te2": 0.22, "Te3": 0.05}, "mean_basin_volumes_Å3": {"Ni": 12.5, "Pt": 20.3, "Te": 30.1}}, "structure": {"cell": {"a": 11.97, "b": 3.912, "c": 10.789, "beta": 112.31}, "sites": [["Ni", "2a", 0, 0, 0], ["Pt", "4i", 0.3364, 0, 0.6692], ["Te", "4i", 0.0001, 0, 0.7604], ["Te", "4i", 0.3285, 0, 0.4168], ["Te", "4i", 0.3484, 0, 0.9218]], "relaxed_in": "r²SCAN+rVV10", "starting_structure": "a calculated one from the Alexandria database"}, "ground_state": {"method": "r²SCAN+rVV10", "program": "our DFT code", "energy_above_hull_meV_per_atom": 35, "magnetic_order": "none"}, "notes_on_the_results": {"notes": ["The remaining notes are on the crystal's structure and ground state.", "Spin–orbit coupling takes the ground state's density of states at the Fermi level from 0.32 to 0.39 per eV per atom."]}, "run_times": {"this_property": ["Our DFT code, r²SCAN+rVV10 single point with Bader charges (9 atoms, 432 k-points): 21 s on 16 vCPUs (AMD EPYC)."]}}